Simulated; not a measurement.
{"formula": "Mg2ZnGa", "space_group": "P4/mmm", "property": "relaxed structure and formation energy", "method": {"name": "r²SCAN", "program": "dft", "known_error": "On alloys and other crystals with few anions or none in our tests, it missed measured formation enthalpies by 0.05 eV per atom and volumes by 1.5% on average. Its competing phases and elements may have used any of our builds. Put on one zero, their energies agreed within 0.13 meV per atom in nine of ten, but about one magnetic run in fifty ended in another state."}, "notes": ["A learned potential took the relaxation's first steps, and DFT finished it. No distortion of lower symmetry was looked for, except any that an order of spins or orbitals brings, so the crystal may be unstable against one.", "The hull is built from a list of measured and predicted phases of these elements, in the same method. Most of those were relaxed by a learned potential and then loosely by DFT, which in a few left the potential's cell as it was.", "The states at the Fermi level are averaged over about 0.1 eV.", "The formation energy is relative to hcp Mg, hcp Zn and α-Ga."], "caution": "Some of these results are doubtful; see the notes after them.", "structure": {"cell": {"a": 4.246, "c": 3.971}, "sites": [["Mg", "2e", 0, 0.5, 0.5], ["Zn", "1a", 0, 0, 0], ["Ga", "1c", 0.5, 0.5, 0]], "relaxed_in": "r²SCAN", "before_relaxation": {"source": "a calculated one from the Alexandria database", "space_group": "P4/mmm", "cell": {"a": 4.273, "c": 4.071}, "sites": [["Mg", "2e", 0, 0.5, 0.5], ["Zn", "1a", 0, 0, 0], ["Ga", "1c", 0.5, 0.5, 0]]}}, "values": {"formation_energy_eV_per_atom": -0.09, "energy_above_hull_meV_per_atom": 73, "cohesive_energy_eV_per_atom": 2.02, "band_gap_eV": 0.0, "states_at_fermi_level_per_eV_per_atom": 0.33, "unenhanced_sommerfeld_coefficient_mJ_per_K2_per_mol_of_atoms": 0.77, "density_g_per_cm3": 4.26, "volume_Å3_per_atom": 17.9, "magnetic_order": "none", "dimensions_of_bonding": 3, "is_polar": false, "nearest_neighbours_Å": {"Mg–Ga": 2.91, "Mg–Zn": 2.91}, "neighbours": {"Mg": "4 Zn at 2.91 Å, 4 Ga at 2.91 Å and 4 Mg at 3.00 Å [cuboctahedron]", "Zn": "8 Mg at 2.91 Å and 4 Ga at 3.00 Å [cuboctahedron]", "Ga": "8 Mg at 2.91 Å and 4 Zn at 3.00 Å [cuboctahedron]"}, "shortest_distances_of_other_pairs_Å": {"Zn–Zn": 3.97, "Ga–Ga": 3.97}, "lowest_mixture_of_other_formulas": [{"formula": "Mg2Ga", "space_group": "P-62c", "share_of_atoms": 0.375, "formation_energy_eV_per_atom": -0.154, "structure_is_from": "the Materials Project"}, {"formula": "MgZn2", "space_group": "P6_3/mmc", "share_of_atoms": 0.375, "formation_energy_eV_per_atom": -0.165, "structure_is_from": "the Materials Project"}, {"formula": "MgGa", "space_group": "Cmcm", "share_of_atoms": 0.25, "formation_energy_eV_per_atom": -0.173, "structure_is_by_analogy": true}], "energy_above_that_mixture_meV_per_atom": 73}, "notes_on_the_results": {"notes": ["Another structure of this formula, one from Alexandria in space group P2_1/m, lies 43 meV per atom below the crystal. That structure has a formation energy of −0.134 eV per atom and 18.4 Å³ per atom, and is listed with 8 atoms in its primitive cell. On its own mesh of k-points, that structure's gap is zero in r²SCAN.", "No lower state came from starting with parallel or opposed spins."]}, "run_times": {"relaxation_and_ground_state": ["The learned potential PET-MAD, first guess at the structure, which DFT may not use (4 atoms): 14 s on 4 vCPUs (AMD EPYC).", "r²SCAN single point, 9 runs: from 6 s (4 atoms, 432 k-points, light settings) to 18 s (8 atoms, 216 k-points, spin-polarised, light settings) on 4 vCPUs (Intel Xeon), summing to 1.7 min.", "r²SCAN relaxation (4 atoms, 500 k-points, 10 steps): 16 s on 4 vCPUs (Intel Xeon).", "r²SCAN relaxation (4 atoms, 2,816 k-points, 5 steps): 12 s on 16 vCPUs (Intel Xeon).", "r²SCAN single point with band energies (4 atoms, 588 k-points, bands at 283 k-points): 13 s on 4 vCPUs (Intel Xeon).", "Together these used 13 vCPU-minutes."]}}